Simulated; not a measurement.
{"formula": "Co3NiGa4", "space_group": "P4/mmm", "property": "magnetic moments under pressure", "method": {"name": "r²SCAN, from cells of slightly less and more volume with the shape and atoms relaxed, at 0 K", "program": "dft", "known_error": "In our tests of r²SCAN on three strongly magnetic metals, the net moment's fall with pressure was within 12% of the measured one in two of them, but three times too small in YFe₂, and in 29 crystals whose d ln m/d ln V was 1 or more, another meta-GGA found no magnetic order in half, and typically differed by a factor of two in the rest."}, "notes": ["The remaining notes are on the crystal's structure and ground state.", "r²SCAN puts the magnetic metals Cr, Fe and Co too low in energy beside many of their compounds, so one that has been made can seem unstable, most of all where that element is among its competing phases.", "r²SCAN can give a metal moments that are too large, or that the real one lacks, and can choose the wrong order."], "caution": "The crystal's structure or ground state is in some doubt; see the notes after the results.", "values": {"log_moment_slope_with_log_volume": 2.28, "hydrostatic_bulk_modulus_GPa": 178}, "structure": {"cell": {"a": 2.868, "c": 11.445}, "sites": [["Co", "1a", 0, 0, 0], ["Co", "2g", 0, 0, 0.2513], ["Ni", "1b", 0, 0, 0.5], ["Ga", "2h", 0.5, 0.5, 0.1245], ["Ga", "2h", 0.5, 0.5, 0.3735]], "relaxed_in": "r²SCAN", "starting_structure": "a calculated one from the Alexandria database"}, "ground_state": {"method": "r²SCAN", "program": "dft", "energy_above_hull_meV_per_atom": 19, "magnetic_order": "antiferromagnetic"}, "notes_on_the_results": {"notes": ["With 2% less and more volume (steps of 0.02 in ln V), and the shape and atoms relaxed, in the same magnetic order, the pressure changes by +3.74 and −3.38 GPa, which is a bulk modulus of 178 GPa. Each 1% of volume changes a by 0.33% and c by 0.34%.", "The integral of the spin density's size, which is 0.38 μB per atom, changes by −4.49% when squeezed and by +4.63% when stretched, so d ln m/d ln V is 2.28.", "The remaining notes are on the crystal's structure and ground state.", "In its magnetic order, a distortion strains the crystal by up to 1.8%, which is averaged out in the structure that is given."]}, "run_times": {"this_property": ["r²SCAN relaxation in a fixed cell, 8 runs (16 atoms, 432 k-points, spin-polarised): from 32 s (2 steps) to 40 s (3 steps) on 16 vCPUs (AMD EPYC), summing to 4.7 min."]}}